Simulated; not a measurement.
{"series": "H2O* → OH* + H* on Mo₃Si(110)", "what_changes": "the layer that covers the face", "about": "These values are gathered from the members' own records, and the series may have further members that aren't given here. A pair of members is compared in the methods that have both. The methods disagree on it if two put it in opposite orders, each by more than any stated margin, and it's otherwise too close to tell if one is within that margin. Signs are counted likewise. A percentage is null where the mean size is within the margin. Agreement between methods doesn't show that they're right.", "quantities": [{"quantity": "the top above the free molecule, in eV", "methods_and_checks": ["Plane-wave PAW DFT. rev-vdW-DF2 made the structures and vibrations, from starts that learned potentials proposed, and r²SCAN+rVV10, optB88-vdW and RPBE are single points on those structures. optB88-vdW is close kin to rev-vdW-DF2, so their agreement shows little. RPBE has no dispersion, so it binds large fragments too weakly, to the slab and to each other. A star marks what is adsorbed. Energies are electronic, with no zero-point energy unless they say so. PET-MAD ran with D3 dispersion. A covered cell keeps its whole layer, and no barrier to getting through that is counted. Against 15 barriers of small molecules on Ru, Rh, Ir and NiAl, derived from measurements (three are those of functionals that match molecular beams, one of them RPBE), the mean absolute error was 0.41 eV (46% of the mean size) in rev-vdW-DF2, 0.50 (55%) in r²SCAN+rVV10, 0.35 (39%) in optB88-vdW and 0.16 (18%) in RPBE. On average rev-vdW-DF2 put the 7 from the gas 0.56 eV (77%) too low, the 5 splittings on the surface 0.29 eV (31%) too low and the 3 recombinations 0.28 eV (22%) too high. In rev-vdW-DF2, 29 differences between them of over 0.2 eV (0.87 on average) were 58% off, and 86% had the right sign. So rev-vdW-DF2 missed our pass mark (0.2 eV and 25%, with differences under 50% off and 85% right in sign). RPBE met it. Trends between faces are barely tested. No measured case had a halogen, a precursor or a large ligand, or was on Mo or a silicide. That check is of clean faces. Among spectators only two values were checked, water's binding among O on Ru and CO's barrier to burning among O on Rh (with 0.44 of a layer, against the measured 0.5), and the mean absolute error was 0.18 eV (20% of the mean size) in rev-vdW-DF2, 0.33 (37%) in r²SCAN+rVV10, 0.18 (21%) in optB88-vdW and 0.27 (30%) in RPBE. These are too few for a pass."], "members": [{"member": "none", "rev-vdW-DF2": 0.31, "r²SCAN+rVV10": 0.32, "optB88-vdW": 0.36, "RPBE": 0.77}, {"member": "O*, 24 in the cell, or 17.7 a nm²", "note": "On the lowest proposed path DFT couldn't converge this step's saddle, so the barrier is only an estimate, which may be too high or too low. Its own record lists doubts. ", "rev-vdW-DF2": 0.16, "r²SCAN+rVV10": 0.03, "optB88-vdW": 0.13, "RPBE": 0.77}], "agreement": {"margin": 0.05, "all methods but RPBE": {"on_each_member's_sign": {"agree": 1, "disagree": 0, "too_close_to_tell": 1}, "on_each_pair's_order": {"agree": 1, "disagree": 0}}, "all methods": {"on_each_member's_sign": {"agree": 1, "disagree": 0, "too_close_to_tell": 1}, "on_each_pair's_order": {"agree": 0, "disagree": 0, "too_close_to_tell": 1}}, "r²SCAN+rVV10 against rev-vdW-DF2": {"on_each_member's_sign": {"agree": 1, "disagree": 0, "too_close_to_tell": 1}, "on_each_pair's_order": {"agree": 1, "disagree": 0}, "mean_difference": -0.06, "mean_absolute_difference_as_percent_of_the_mean_size": 29.8, "mean_absolute_difference_in_changes_between_members_as_percent_of_their_mean_size": 93.3}, "optB88-vdW against rev-vdW-DF2": {"on_each_member's_sign": {"agree": 2, "disagree": 0}, "on_each_pair's_order": {"agree": 1, "disagree": 0}, "mean_difference": 0.01, "mean_absolute_difference_as_percent_of_the_mean_size": 17.0, "mean_absolute_difference_in_changes_between_members_as_percent_of_their_mean_size": 53.3}, "RPBE against rev-vdW-DF2": {"on_each_member's_sign": {"agree": 2, "disagree": 0}, "on_each_pair's_order": {"agree": 0, "disagree": 0, "too_close_to_tell": 1}, "mean_difference": 0.535, "mean_absolute_difference_as_percent_of_the_mean_size": 227.7, "mean_absolute_difference_in_changes_between_members_as_percent_of_their_mean_size": 100.0}}}]}